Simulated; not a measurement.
{"formula": "Rh2BiSb", "space_group": "P2_1/c", "property": "relaxed structure and formation energy", "method": {"name": "r²SCAN", "program": "dft", "known_error": "On compounds other than oxides and halides in our tests, it missed measured formation enthalpies by 0.06 eV per atom and volumes by 1.6% on average. Its competing phases and elements may have used any of our builds. Put on one zero, their energies agreed within 0.13 meV per atom in nine of ten, but about one magnetic run in fifty ended in another state."}, "notes": ["The values with spin–orbit coupling rest on a further run, with no atom moved. All the others leave it out. In our tests on four compounds of Pb, formation energies lay 0.12 eV per atom below measured enthalpies on average without the coupling, and 0.03 below with it.", "The hull is built from a list of measured and predicted phases of these elements, in the same method. Most of those were relaxed by a learned potential and then loosely by DFT, which in a few left the potential's cell as it was.", "In our tests the cohesive energies of 22 transition metals missed by 0.4 eV per atom on average, and a compound carries its elements' errors in proportion.", "Without spin–orbit coupling, which lowers free atoms of Tl, Pb, Bi and Po, the cohesive energy is too high.", "The states at the Fermi level are averaged over about 0.1 eV.", "A label such as Rh1 counts that element's sites, in the structure's order.", "The formation energy is relative to fcc Rh, rhombohedral Bi and rhombohedral Sb."], "structure": {"cell": {"a": 8.092, "b": 6.997, "c": 5.665, "beta": 90.02}, "sites": [["Rh", "4e", 0.1097, 0.2347, 0.0037], ["Rh", "4e", 0.3593, 0.7378, 0.4946], ["Bi", "4e", 0.3746, 0.0878, 0.2644], ["Sb", "4e", 0.1248, 0.5776, 0.2309]], "relaxed_in": "r²SCAN", "before_relaxation": {"source": "a calculated one from the Alexandria database", "space_group": "P2_1/c", "cell": {"a": 8.208, "b": 6.905, "c": 5.764, "beta": 90.09}, "sites": [["Rh", "4e", 0.1074, 0.2204, 0.0055], ["Rh", "4e", 0.358, 0.725, 0.494], ["Bi", "4e", 0.3748, 0.0932, 0.279], ["Sb", "4e", 0.1254, 0.5801, 0.2155]]}}, "values": {"formation_energy_eV_per_atom": -0.361, "energy_above_hull_meV_per_atom": 2, "cohesive_energy_eV_per_atom": 4.29, "band_gap_eV": 0.0, "states_at_fermi_level_per_eV_per_atom": 0.43, "unenhanced_sommerfeld_coefficient_mJ_per_K2_per_mol_of_atoms": 1.01, "density_g_per_cm3": 11.11, "volume_Å3_per_atom": 20.05, "magnetic_order": "none", "formation_energy_with_spin_orbit_eV_per_atom": -0.321, "band_gap_with_spin_orbit_eV": 0.0, "states_at_fermi_level_with_spin_orbit_per_eV_per_atom": 0.43, "dimensions_of_bonding": 3, "is_polar": false, "nearest_neighbours_Å": {"Rh–Sb": 2.66, "Rh–Bi": 2.75}, "neighbours": {"Rh1": "4 Sb (2 at 2.66, 1 at 2.68 and 1 at 2.73 Å), 2 Bi at 2.80 and 2.82 Å and 2 Rh at 2.84 Å", "Rh2": "2 Sb at 2.66 Å, 4 Bi at 2.75 to 2.83 Å and 2 Rh at 2.84 Å", "Bi": "6 Rh at 2.75 to 2.83 Å", "Sb": "6 Rh (4 at 2.66, 1 at 2.68 and 1 at 2.73 Å) [distorted trigonal prism]"}, "shortest_distances_of_other_pairs_Å": {"Sb–Sb": 3.48, "Bi–Sb": 3.52, "Bi–Bi": 3.57}, "lowest_mixture_of_other_formulas": [{"formula": "Rh3Sb2", "space_group": "Cmcm", "share_of_atoms": 0.625, "formation_energy_eV_per_atom": -0.449, "structure_is_from": "our own calculations"}, {"formula": "RhBi2", "space_group": "P2_1/c", "share_of_atoms": 0.375, "formation_energy_eV_per_atom": -0.22, "structure_is_from": "the Materials Project"}], "energy_above_that_mixture_meV_per_atom": 2}, "notes_on_the_results": {"notes": ["DFT reaches this structure both by itself and after a learned potential has taken the relaxation's first steps. No distortion of lower symmetry was looked for, except any that an order of spins or orbitals brings, so the crystal may be unstable against one.", "Another structure of this formula, one from our own calculations in space group P2_1/m, lies 5 meV per atom below the crystal, which counts as a tie, and has nearly the same volume.", "No lower state came from starting with parallel spins."]}, "run_times": {"relaxation_and_ground_state": ["The learned potential PET-MAD, first guess at the structure, which DFT may not use (16 atoms): 14 s on 4 vCPUs (AMD EPYC).", "r²SCAN single point, 2 runs (16 atoms, 36 k-points, spin-polarised): 28 s each on 4 vCPUs (Intel Xeon).", "r²SCAN single point, 4 runs (16 atoms): from 11 s (112 k-points, light settings) to 17 s (112 k-points, spin-polarised, light settings) on 16 vCPUs (AMD EPYC), summing to 56 s.", "r²SCAN relaxation, 3 runs (16 atoms, 5 steps): from 13 s (48 k-points) to 28 s (288 k-points) on 16 vCPUs (AMD EPYC), summing to 60 s.", "r²SCAN single point with band energies (16 atoms, 144 k-points, bands at 190 k-points): 40 s on 16 vCPUs (Intel Xeon).", "r²SCAN single point with density of states (16 atoms, 60 k-points, 480-point k-mesh for the density of states): 19 s on 16 vCPUs (AMD EPYC).", "r²SCAN+SOC single point with density of states (16 atoms, 60 k-points, 480-point k-mesh for the density of states): 2.7 min on 16 vCPUs (Intel Xeon).", "Together these used 94 vCPU-minutes."]}}